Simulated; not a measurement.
{"formula": "LaCu2Si2", "space_group": "I4/mmm", "property": "Raman spectrum", "method": {"name": "harmonic modes at Γ, from force constants by perturbation theory in r²SCAN", "program": "The DFT code, with our own scripts for the modes and their symmetries", "known_error": "In our tests on 8 metals, half of 23 measured Raman lines were met within 2.1%, but three were 13 to 15% off."}, "notes": ["Only a few kinds of bond are examined in naming a mode's motion, so it may also stretch others.", "The lines' areas aren't calculated.", "The k-points can move a metal's low modes far: in our tests a denser mesh raised one by half in one metal, and made a large imaginary one real in another."], "caution": "Some of these results are doubtful; see the notes after them.", "values": {"lines_allowed_by_symmetry": 4, "strongest_line_cm-1": null, "strongest_line_percent_of_area": null, "strongest_line_efficiency_1e-9_per_cm_per_sr": null, "total_efficiency_1e-9_per_cm_per_sr": null, "lines": [{"frequency_cm-1": 93, "symmetry": "Eg", "kinetic_energy_and_motion": "Cu 87%"}, {"frequency_cm-1": 149, "symmetry": "B1g", "kinetic_energy_and_motion": "Cu 100%"}, {"frequency_cm-1": 306, "symmetry": "Eg", "kinetic_energy_and_motion": "Si 87%; stretches Cu–Si"}, {"frequency_cm-1": 362, "symmetry": "A1g", "kinetic_energy_and_motion": "Si 100%; stretches Si–Si and Cu–Si"}], "optical_modes_by_where_symmetry_allows_them": {"Raman": "A1g + B1g + 2Eg", "infrared": "2A2u + 2Eu"}}, "structure": {"cell": {"a": 4.153, "c": 9.875}, "sites": [["La", "2a", 0, 0, 0], ["Cu", "4d", 0, 0.5, 0.25], ["Si", "4e", 0, 0, 0.3765]], "relaxed_in": "r²SCAN", "starting_structure": "a calculated one from the Materials Project"}, "ground_state": {"method": "r²SCAN", "program": "dft", "energy_above_hull_meV_per_atom": 0, "magnetic_order": "none"}, "notes_on_the_results": {"notes": ["In r²SCAN the crystal has no gap, so any laser would be in resonance.", "A separate calculation of its harmonic spectrum, by frozen waves, found no imaginary mode at its own wavevectors.", "The remaining notes are on the crystal's structure and ground state.", "Learned potentials relaxed some other structures of this formula and put them higher, and DFT didn't calculate them, so one may still be lower."]}, "run_times": {"this_property": ["r²SCAN DFPT Γ-point phonons with their ground state (5 atoms, 1,125 k-points): 1.8 min on 16 vCPUs (AMD EPYC)."]}}